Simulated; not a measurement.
{"formula": "Ca2Ta2O6F", "space_group": "Fd-3m", "property": "surface energy and work function", "of": {"face": "(1 1 0)", "termination": "half a plane of O, with half a plane of CaTa at 0.30 Å, half a plane of O at 0.61 Å and CaTaO2F at 2.13 Å beneath it as cut"}, "method": {"name": "r²SCAN on a slab", "program": "dft", "known_error": "In our r²SCAN tests on four faces of Fe and Ni, work functions were 0.25 to 1.0 eV too low, and Fe's mean surface energy matched measurement; other magnets' are untested."}, "notes": ["The slab was started in the crystal's magnetic order, and no other was tried at the face.", "The surface stress is rough: in our test on one face of a metal, it went from 0.8 to 1.9 N/m with the mesh and the thickness.", "The cut isn't flat, but goes round some atoms.", "The cut breaks 7.9 Ca–O (2.51 Å), 7.9 Ta–O (2.02 Å) and 2.6 Ca–F (2.24 Å) bonds per nm², for the two new faces together.", "The slab is bare and stoichiometric. A learned potential (PET-OMat) chose its cut and starting positions, from which r²SCAN relaxed it, with its middle held. A reconstruction may have been missed, and no other thickness was tried.", "The values leave out spin–orbit coupling.", "The remaining notes are on the crystal's structure and ground state.", "Without a U, r²SCAN can turn an insulating oxide or halide with moments into a metal.", "r²SCAN can give a metal moments that are too large, or that the real one lacks, and can choose the wrong order."], "caution": "Some of these results are doubtful; see the notes after them.", "values": {"surface_energy_J_per_m2": null, "work_function_eV": 2.59, "tensile_surface_stress_averaged_over_directions_N_per_m": 2.0, "outer_atoms_move_out_from_slab_middle_A": {"O": -0.13}}, "structure": {"origin_choice": 2, "cell": {"a": 10.333}, "sites": [["Ca", "16c", 0, 0, 0], ["Ta", "16d", 0.5, 0.5, 0.5], ["O", "48f", 0.4166, 0.125, 0.125], ["F", "8a", 0.125, 0.125, 0.125]], "relaxed_in": "r²SCAN", "starting_structure": "a measured one from the Crystallography Open Database", "slab": {"atoms": 66, "thickness_A": 11.0, "surface_cell": {"a": 7.31, "b": 10.33, "gamma": 90.0}}}, "ground_state": {"method": "r²SCAN", "program": "dft", "energy_above_hull_meV_per_atom": 77, "magnetic_order": "ferromagnetic"}, "notes_on_the_results": {"notes": ["Relaxed in a learned potential, the crystal would itself distort in this face's cell. That may have lowered the surface energy by up to 0.21 J/m², so it isn't given as a value. The slab's free planes may have distorted too, so its other values are less sure.", "The remaining notes are on the crystal's structure and ground state.", "The Ta ions lie on a symmetry axis and, by a rough count from the net moment, may have their d level partly filled, and no run started from a Jahn–Teller distortion that alternates from ion to ion. So r²SCAN could have missed a gap that needs such a distortion, or an order of the orbitals or charges."]}, "run_times": {"this_property": ["The learned potential PET-OMat, first guess at the structure, which DFT may not use (22 atoms): 14 s on 4 vCPUs (AMD EPYC).", "The learned potential PET-OMat, screening and relaxations of candidate slabs, 4 runs: from 1.7 min (at most 96 atoms, 1 face) to 7.6 min (at most 173 atoms, 4 faces) on 16 vCPUs, summing to 16 min.", "r²SCAN relaxation in a fixed cell, 4 runs (spin-polarised, cell with vacuum): from 87 s (44 atoms, 25 k-points, 10 steps) to 21 min (110 atoms, 15 k-points, 10 steps) on 16 vCPUs (AMD EPYC), summing to 46 min.", "r²SCAN single point, 7 runs (spin-polarised): from 49 s (44 atoms, 64 k-points, cell with vacuum) to 14 min (110 atoms, 32 k-points, cell with vacuum) on 16 vCPUs (AMD EPYC), summing to 37 min.", "r²SCAN single point with band energies, 2 runs (110 atoms, 32 k-points, spin-polarised, cell with vacuum): 18 min (bands at 15 k-points) and 18 min (bands at 17 k-points) on 16 vCPUs (AMD EPYC).", "Together these used 36 vCPU-hours.", "These runs were for 4 cuts of its faces together."]}}